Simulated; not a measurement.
{"formula": "Sr2InTaO6", "space_group": "P2_1/c", "property": "surface energy and band edges", "of": {"face": "(1 0 -1)", "termination": "O, with O at 0.13 Å and O at 0.91 Å beneath it as cut"}, "method": {"name": "r²SCAN on a slab, with HSE06 for the band edges that are marked so", "program": "dft", "known_error": "In our tests on ten faces, ionisation energies were on average 0.4 eV off in HSE06 and 0.8 in r²SCAN, and up to 1.1 and 1.7 too low (MgO), and seven faces' affinities 0.3 and 0.4 eV off on average, and up to 0.9 and 1.2; the surface energy is untested."}, "notes": ["The band edges are the crystal's own, and leave out the face's states in the gap.", "The cut breaks 12.8 Sr–O (2.52 to 2.78 Å), 4.3 In–O (2.16 Å) and 4.3 Ta–O (1.99 Å) bonds per nm², besides 4.3 Sr–O (3.24 Å) contacts, for the two new faces together.", "The slab is bare and stoichiometric. A learned potential (PET-OMat) chose its cut and starting positions, from which r²SCAN relaxed it, with its middle held. A reconstruction may have been missed.", "The values leave out spin–orbit coupling.", "The remaining notes are on the crystal's structure and ground state.", "In a wide-gap oxide of Ti, V, Nb, Ta, Mo or W, the gap in r²SCAN is typically 0 to 15% below the measured edge of absorption, by our tests."], "values": {"surface_energy_J_per_m2": 1.35, "ionisation_energy_eV": 6.67, "electron_affinity_eV": 1.88, "ionisation_energy_hse06_eV": 7.39, "electron_affinity_hse06_eV": 1.52, "gap_at_face_eV": 3.04, "filled_surface_states_above_valence_top_eV": 0.81, "empty_surface_states_below_conduction_bottom_eV": 0.95, "tensile_surface_stress_averaged_over_directions_N_per_m": 1.2, "outer_atoms_move_out_from_slab_middle_A": {"O": -0.29}}, "structure": {"cell": {"a": 5.735, "b": 5.766, "c": 9.933, "beta": 125.19}, "sites": [["Sr", "4e", 0.2555, 0.0292, 0.7496], ["In", "2a", 0, 0, 0], ["Ta", "2d", 0.5, 0, 0.5], ["O", "4e", 0.1913, 0.0158, 0.2606], ["O", "4e", 0.2623, 0.7064, 0.0352], ["O", "4e", 0.3327, 0.2264, 0.0375]], "relaxed_in": "r²SCAN", "starting_structure": "a measured one from the Crystallography Open Database", "slab": {"atoms": 60, "thickness_A": 17.2, "surface_cell": {"a": 5.77, "b": 8.12, "gamma": 90.0}}}, "ground_state": {"method": "r²SCAN", "program": "dft", "energy_above_hull_meV_per_atom": 0, "magnetic_order": "none"}, "run_times": {"this_property": ["The learned potential PET-OMat, first guess at the structure, which DFT may not use (20 atoms): 9 s on 4 vCPUs (Intel Xeon).", "The learned potential PET-OMat, screening and relaxations of candidate slabs, 3 runs (at most 128 atoms): from 1.9 min (1 face) to 11 min (14 faces) on 16 vCPUs (AMD EPYC), summing to 14 min.", "r²SCAN single point, 8 runs (cell with vacuum): from 13 s (40 atoms, 9 k-points) to 40 s (60 atoms, 16 k-points) on 16 vCPUs (AMD EPYC), summing to 3.5 min.", "r²SCAN single point, 5 runs: from 11 s (20 atoms, 48 k-points) to 34 s (40 atoms, 6 k-points, cell with vacuum) on 4 vCPUs (AMD EPYC), summing to 1.8 min.", "r²SCAN relaxation in a fixed cell, 6 runs (cell with vacuum): from 19 s (40 atoms, 6 k-points, 6 steps) to 43 s (60 atoms, 6 k-points, 8 steps) on 16 vCPUs (AMD EPYC), summing to 2.9 min.", "r²SCAN single point with band energies, 3 runs (60 atoms, cell with vacuum): from 76 s (12 k-points, bands at 22 k-points) to 1.7 min (16 k-points, bands at 38 k-points) on 16 vCPUs (AMD EPYC), summing to 4.5 min.", "r²SCAN single point with band energies, 2 runs (20 atoms, bands at 1 k-point): 9 s (24 k-points) and 10 s (36 k-points) on 4 vCPUs (AMD EPYC).", "HSE06 single point with band energies (20 atoms, 24 k-points, bands at 6 k-points): 22 s on 16 vCPUs (AMD EPYC).", "HSE06 single point, 3 runs (40 atoms, cell with vacuum): from 53 s to 66 s (both of those: 6 k-points) on 16 vCPUs (AMD EPYC), summing to 3.0 min.", "Together these used 7.8 vCPU-hours.", "These runs were for 3 cuts of its faces together."]}}